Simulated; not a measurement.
{"formula": "Ca6N3I2Br", "space_group": "P-3m1", "property": "Bader charges", "method": {"name": "r²SCAN, with Bader's analysis of the density", "program": "our DFT code", "known_error": "In our tests on over 100 crystals, our DFT code's and VASP's mean charges of an element differed by 0.01 e in the median, and by about 0.3 e at most, in perchlorates, where our DFT code's match a calculation with all the electrons."}, "notes": ["A Bader charge is not an oxidation state: in a salt it's usually smaller, and in an alloy it also counts how the atoms share the space.", "Our own script averages the atoms' charges, and gives any maximum of the density on a bond between two like atoms of a non-metal or metalloid to those atoms.", "The values leave out spin–orbit coupling.", "The remaining notes are on the crystal's structure and ground state.", "The gap in r²SCAN is typically 20 to 30% too narrow, by our tests.", "With spin–orbit coupling a gap in r²SCAN is usually too narrow, so it needn't be nearer the real one than the gap without."], "structure": {"cell": {"a": 3.772, "c": 21.379}, "sites": [["Ca", "2c", 0, 0, 0.285], ["Ca", "2d", "1/3", "2/3", 0.056], ["Ca", "2d", "1/3", "2/3", 0.6029], ["N", "1a", 0, 0, 0], ["N", "2d", "1/3", "2/3", 0.3411], ["I", "2d", "1/3", "2/3", 0.8295], ["Br", "1b", 0, 0, 0.5]], "relaxed_in": "r²SCAN", "starting_structure": "a calculated one, made by putting other elements into a structure from the Materials Project or the Crystallography Open Database and relaxing it with the learned potential PET-OMat"}, "values": {"mean_charges_e": {"Ca": 1.44, "N": -2.05, "I": -0.82, "Br": -0.85}, "mean_basin_volumes_Å3": {"Ca": 13.6, "N": 22.7, "I": 39.8, "Br": 34.0}}, "ground_state": {"method": "r²SCAN", "program": "our DFT code", "energy_above_hull_meV_per_atom": 4, "magnetic_order": "none"}, "run_times": {"this_property": ["Our DFT code, r²SCAN single point with Bader charges (12 atoms, 200 k-points): 21 s on 4 vCPUs (Intel Xeon)."]}}